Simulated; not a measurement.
{"formula": "WP4", "space_group": "C2/c", "property": "relaxed structure and formation energy", "method": {"name": "r²SCAN", "program": "our DFT code", "known_error": "On compounds other than oxides and halides in our tests, it missed measured formation enthalpies by 0.06 eV per atom and volumes by 1.6% on average. Its competing phases and elements may have used any of our builds. Put on one zero, their energies agreed within 0.13 meV per atom in nine of ten, but about one magnetic run in fifty ended in another state."}, "notes": ["A learned potential took the relaxation's first steps, and DFT finished it. No distortion of lower symmetry was looked for, except any that an order of spins or orbitals brings, so the crystal may be unstable against one.", "The hull is built from a list of measured and predicted phases of these elements, in the same method. Most of those were relaxed by a learned potential and then loosely by DFT, which in a few left the potential's cell as it was.", "In our tests the cohesive energies of 22 transition metals missed by 0.4 eV per atom on average, and a compound carries its elements' errors in proportion.", "The states at the Fermi level are averaged over about 0.1 eV.", "A label such as P1 counts that element's sites, in the structure's order.", "The formation energy is relative to bcc W and black P (measured enthalpies usually start from red P or else from white P, which lies higher).", "Our list of phases has no other structure of this formula, so none was compared."], "structure": {"cell": {"a": 5.325, "b": 11.145, "c": 5.874, "beta": 110.99}, "sites": [["W", "4e", 0, 0.0599, 0.25], ["P", "8f", 0.2215, 0.4064, 0.3169], ["P", "8f", 0.2228, 0.2772, 0.8118]], "relaxed_in": "r²SCAN", "before_relaxation": {"source": "a calculated one from the Alexandria database", "space_group": "C2/c", "cell": {"a": 5.347, "b": 11.201, "c": 5.88, "beta": 110.95}, "sites": [["W", "4e", 0, 0.0594, 0.25], ["P", "8f", 0.2218, 0.4054, 0.3171], ["P", "8f", 0.2232, 0.2779, 0.8117]]}}, "values": {"formation_energy_eV_per_atom": -0.294, "energy_above_hull_meV_per_atom": 0, "cohesive_energy_eV_per_atom": 4.6, "band_gap_eV": 0.0, "states_at_fermi_level_per_eV_per_atom": 0.08, "unenhanced_sommerfeld_coefficient_mJ_per_K2_per_mol_of_atoms": 0.19, "density_g_per_cm3": 6.28, "volume_Å3_per_atom": 16.28, "magnetic_order": "none", "formation_energy_with_spin_orbit_eV_per_atom": -0.28, "band_gap_with_spin_orbit_eV": 0.0, "states_at_fermi_level_with_spin_orbit_per_eV_per_atom": 0.08, "dimensions_of_bonding": 3, "is_polar": false, "nearest_neighbours_Å": {"P–P": 2.2, "W–P": 2.39}, "neighbours": {"W": "6 P (2 at 2.39, 2 at 2.45 and 2 at 2.47 Å) and 2 W at 3.23 Å [WP₆ octahedron, angles 82 to 97°]", "P1": "2 P at 2.20 and 2.24 Å and 2 W at 2.39 and 2.47 Å", "P2": "3 P (1 at 2.21, 1 at 2.22 and 1 at 2.24 Å) and 1 W at 2.45 Å"}, "lowest_mixture_of_other_formulas": [{"formula": "WP2", "space_group": "P-6m2", "share_of_atoms": 0.6, "formation_energy_eV_per_atom": -0.421, "structure_is_from": "our own calculations"}, {"formula": "P", "space_group": "P2/c", "share_of_atoms": 0.4, "formation_energy_eV_per_atom": -0.02, "lies_below_the_elements_reference": true}], "energy_above_that_mixture_meV_per_atom": -34}, "notes_on_the_results": {"notes": ["The values with spin–orbit coupling rest on a further run, with no atom moved. All the others leave it out. In our tests on six compounds, our DFT code and VASP differed by 0.01 eV per atom on average in the coupling's effect on the formation energy. The coupling's change in the states at the Fermi level is only rough, above all near a band's edge, since its tetrahedra aren't corrected for the bands' curvature.", "Through its 6 P, W shares edges with 2 W.", "The relaxed crystal is itself among the listed phases, one built by analogy with a form of MoP₄.", "No moments survive from a start with parallel spins.", "It has no gap, as the valence and conduction bands overlap, by at least 0.49 eV.", "With spin–orbit coupling it has no gap, as the valence and conduction bands overlap by at least 0.47 eV. Without it there is none, as they overlap by at least 0.49 eV. The two overlaps come from different k-points, so a change in them needn't all be the coupling's."]}, "run_times": {"relaxation_and_ground_state": ["The learned potential PET-MAD, first guess at the structure, which DFT may not use (10 atoms): 16 s on 4 vCPUs (AMD EPYC).", "Our DFT code, r²SCAN single point, 2 runs (10 atoms): 10 s (240 k-points, light settings) and 11 s (60 k-points, spin-polarised) on 4 vCPUs (AMD EPYC).", "Our DFT code, r²SCAN single point, 2 runs (10 atoms): 8 s (240 k-points, spin-polarised, light settings) and 9 s (600 k-points) on 16 vCPUs (AMD EPYC).", "Our DFT code, r²SCAN relaxation (10 atoms, 240 k-points, 7 steps): 12 s on 16 vCPUs (AMD EPYC).", "Our DFT code, r²SCAN single point with band energies, 4 runs (10 atoms, 288 k-points): from 8 s (bands at 34 k-points) to 20 s (bands at 1,373 k-points) on 16 vCPUs (AMD EPYC), summing to 50 s.", "Our DFT code, r²SCAN single point with density of states (10 atoms, 108 k-points, 864-point k-mesh for the density of states): 10 s on 16 vCPUs (AMD EPYC).", "Our DFT code, r²SCAN+SOC single point with density of states (10 atoms, 108 k-points, 864-point k-mesh for the density of states): 22 s on 16 vCPUs (AMD EPYC).", "Our DFT code, r²SCAN+SOC single point with band energies (10 atoms, 108 k-points, bands at 14 k-points): 10 s on 16 vCPUs (AMD EPYC).", "Together these used 35 vCPU-minutes."]}}